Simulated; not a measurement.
{"defect": "interstitial O", "place": "0.6 Å into the amorphous ZrO₂ from interface 1, amorphous ZrO₂ under amorphous Al₂O₃", "stack": "amorphous ZrO₂ on amorphous Al₂O₃", "series": ["interstitial O in a stack of amorphous ZrO₂ on amorphous Al₂O₃, by its depth at interface 1, amorphous ZrO₂ under amorphous Al₂O₃"], "model": "The clean cell has 250 atoms and is 11.0 × 11.0 Å in the plane. It repeats 12 Å of amorphous ZrO₂ and 11 Å of amorphous Al₂O₃, with no vacuum. The periodic stack has 12 Å of amorphous ZrO₂ and 11 Å of amorphous Al₂O₃, with two abrupt interfaces and no hydrogen. Both glasses were melted and quenched together, with walls to keep their cations from mixing, on the learned potential NEP89, and then annealed on the learned potential PET-MAD, while a restraint kept the layers from polarising along the normal. This one was chosen from 8 that r²SCAN relaxed, by their energies, gaps, built-in fields and odd coordinations. It was made with Hf, of which Zr then replaced all. r²SCAN aged it by keeping whichever of 294 local disturbances lowered it, and relaxed its atoms and its period at a fixed area. The glass rearranged a little on that replacement, with atoms moving by up to 1.3 Å. It is one model of many possible local structures.", "method": "Plane-wave PAW DFT in our DFT code, with waves that fade out about a cutoff of 510 eV and end at 561, the one k-point (¼, ¼, ¼) and 0.01 eV of Gaussian smearing. The meta-GGA r²SCAN and the screened hybrid HSE06 each relaxed all the atoms, at a fixed lattice. The learned potential PET-MAD, which knows no charge, relaxed 82 starts near this site and proposed 32 forms. Rough neutral single points, and then the relaxed states' orbitals, suggested which charges could be stable with the Fermi level between about -0.2 and 5.4 eV on HSE06's scale below. No charge past ±4 was tried, nor past ±2 in a cell that differs from the clean one only by an O atom or an added H. r²SCAN relaxed the likeliest forms, and some that were built by rule, with the charge +2, +1, 0, −1 or −2. In each charge that it held, it also relaxed any new form among the lowest two that another learned potential found from those forms and 32 or more distortions. That search had two rounds, whose starts and forms are counted together, repeats included. The second had more and other distortions, and handed up to twice as many forms to r²SCAN. HSE06 relaxed the lowest of them and further starts, with the charge +2, +1, 0, −1 or −2. Each charge's lowest state was then solved again, in every functional, with a free spin and a search for lower electronic states. A charge counts only if it stays at the defect. Its periodic images are removed by this study's own solution of Komsa and Pasquarello's model, with a Gaussian charge and a fitted dipole between layers of calculated permittivity, lined up at the far atoms. As a check, HSE06 relaxed each state again in a cell of twice the area, without that search. A layer's band edges are calculated apart, in the same functional on a k-mesh, and lined up by the potential at its inner atoms. They are the bulk material's, and lack a thin layer's confinement, though a monolayer's are those of the lone sheet. A crystal's have r²SCAN's shift from spin–orbit coupling, which nothing else has, and a glass's lie in the tails of its bands. No energy has vibrations or temperature.", "known_errors": "Against 10 measured levels of dangling bonds at Si and SiC under SiO₂, HSE06 was 0.58 eV off on average (28% of the gap). That failed our check, as it did no better between like cases than predicting no change. On Si its +1/0 levels were on average 0.31 eV too low (28%), and its 0/−1 levels 0.13 eV too high (12%). On SiC those of a C adatom over a second-layer C, which may not be the measured centre, were 2.01 eV too high (62%). Against 46 measured levels of main-group defects in bulk crystals, placed in the middle of such stacks' channels, HSE06 gave a value for 43, and was 0.13 eV off on average (7% of the gap). That missed our marks, but beat predicting no change between like cases. Against 24 measured levels of transition metals placed likewise, HSE06 was 0.18 eV off on average (13% of the gap). That passed our check. Against 9 measured levels in insulators, which are less surely assigned, HSE06 gave a value for 7, and was 0.54 eV off on average (8% of the insulator's calculated gap), mostly too low. That missed our marks, but beat predicting no change between like cases. Against 36 measured valence offsets at insulators, HSE06 was 0.73 eV off on average (36% of their size), mostly too low. That missed our marks, but beat predicting no change between like cases. HSE06's isotropic hyperfine couplings were a median of 22% from 9 measured ones. That missed our marks, but beat predicting no change between like cases. A 4×4 k-mesh moved r²SCAN's formation energies of seven defects by up to 0.03 eV (about 1%) in a stack on Si that is 12 Å wide, and a Si vacancy's by 0.18 eV (about 5%) in one of 11 Å. The search for forms had one round unless the method says two, and it can miss a lower one, above all in a glass. After one round, a harder search put some charge over 0.1 eV lower in r²SCAN in 18 of 70 random defects, by 0.55 eV on average (19% of those formation energies) and up to 1.3. After two, a third round did so in 8 of 50 others, by 0.47 eV on average (23% of those formation energies) and up to 1.0. A state with fewer than two unpaired electrons had our DFT code's light search for lower electronic states, and its standard one lowered none of 180 such states. In 139 defects, VASP's r²SCAN levels on the same structures differed by 0.02 eV on average (0.8% of the first layer's HSE06 gap).", "notes": ["In HSE06's charge −1 and −2 the added atom has displaced one of the stack's own, which leaves O238 as the interstitial. ", "A level within about 1 eV of an edge of amorphous ZrO₂ may be that of a carrier which the glass traps by itself, beside the defect.", "HSE06's charge +2 has opposed spins, and is a broken-symmetry state.", "In charge +2 it lies 2.4 Å into the amorphous ZrO₂ from interface 1, amorphous ZrO₂ under amorphous Al₂O₃.", "In charge +1 it lies 3.0 Å into the amorphous ZrO₂ from interface 1, amorphous ZrO₂ under amorphous Al₂O₃.", "In charge −1 it lies 2.3 Å into the amorphous ZrO₂ from interface 1, amorphous ZrO₂ under amorphous Al₂O₃.", "In charge −2 it lies 2.1 Å into the amorphous ZrO₂ from interface 1, amorphous ZrO₂ under amorphous Al₂O₃.", "In r²SCAN charge +2 has another spin than in HSE06."], "conventions": "Edges, levels and orbitals count from each functional's own valence edge of amorphous ZrO₂, where that layer comes nearest to the defect. A formation energy has the Fermi level there, and exchanges atoms with O₂ molecules. Atoms keep their numbers in the clean stack. The near atoms' places count from the defect's centre, with z across the layers. Each is at its periodic image nearest that, so a bond may cross the cell's edge. An IAO charge is an atom's charge in our DFT code's intrinsic atomic orbitals. A distortion includes any shift of whole layers against each other, which so small a cell can exaggerate.", "band_edges_eV": {"HSE06": {"amorphous ZrO₂": {"valence": 0.0, "conduction": 5.06}, "amorphous Al₂O₃": {"valence": -0.05, "conduction": 5.39}}, "HISS": {"amorphous ZrO₂": {"valence": 0.0, "conduction": 5.85}, "amorphous Al₂O₃": {"valence": -0.12, "conduction": 6.39}}, "TASK": {"amorphous ZrO₂": {"valence": 0.0, "conduction": 4.67}, "amorphous Al₂O₃": {"valence": 0.02, "conduction": 6.14}}, "r²SCAN": {"amorphous ZrO₂": {"valence": 0.0, "conduction": 3.99}, "amorphous Al₂O₃": {"valence": 0.04, "conduction": 4.41}}}, "lowest held charges as the Fermi level rises through the gap of amorphous ZrO₂": {"HSE06": ["+2 (with carriers in a trap beside the site)", "+1", "0", "−2"], "HISS": ["+2 (with carriers in a trap beside the site)", "+1", "0", "−2"], "TASK": ["+2 (with carriers in a trap beside the site)", "+1", "0", "−1", "−2"], "r²SCAN": ["+2 (with carriers in a trap beside the site)", "+1", "0", "−1", "−2"]}, "U = E(q+1) + E(q−1) − 2E(q), in eV, by q": {"0": {"HSE06": 0.43, "HISS": 0.39, "TASK": 0.07, "r²SCAN": 0.15}, "−1": {"HSE06": -0.12, "HISS": -0.05, "TASK": 0.06, "r²SCAN": 0.21}}, "to_add_to_HSE06's_formation_energies_eV": {"with O from amorphous ZrO₂ that is in equilibrium with the element Zr": 5.16}, "agreement_of_the_functionals": {"formation_energies_of_one_sign": "3 of 5"}, "run_times": ["r²SCAN relaxation in our DFT code, 30 runs (250 to 251 atoms): 46 to 1,168 s each on 16 vCPUs (AMD EPYC, AMD EPYC 9755, Intel Xeon, Intel Xeon 6975P-C, Intel Xeon Platinum 8488C).", "search of the defect's forms with the learned potential PET-MAD, 2 runs (251 atoms): 360 to 411 s each on 16 vCPUs (AMD EPYC).", "r²SCAN single point with a search for lower states in our DFT code, 6 runs (250 to 251 atoms): 138 to 1,108 s each on 16 vCPUs (AMD EPYC, Intel Xeon, Intel Xeon Platinum 8488C).", "r²SCAN rough single points on the proposed forms in our DFT code, 8 runs (251 atoms): 84 to 146 s each on 16 vCPUs (AMD EPYC, Intel Xeon 6975P-C).", "relaxations with a learned potential, and not DFT, 10 runs (251 atoms): 9 to 23 s each on one shared H100.", "r²SCAN relaxation in our DFT code, 18 runs (250 to 251 atoms): 11 to 34 s each on one H100.", "r²SCAN single point with a search for lower states in our DFT code, 4 runs (251 atoms): 13 to 28 s each on one H100.", "HSE06 relaxation in our DFT code (250 atoms): 357 s on 16 vCPUs (AMD EPYC).", "HSE06 single point with a search for lower states in our DFT code (250 atoms): 613 s on 32 vCPUs (AMD EPYC).", "HSE06 relaxation in our DFT code, 13 runs (251 to 501 atoms): 17 to 104 s each on one H100.", "HSE06 single point with a search for lower states in our DFT code, 9 runs (251 atoms): 37 to 68 s each on one H100.", "HISS single point with a search for lower states in our DFT code, 5 runs (251 atoms): 54 to 79 s each on one H100.", "HISS single point with a search for lower states in our DFT code (250 atoms): 638 s on 32 vCPUs (AMD EPYC).", "TASK single point with a search for lower states in our DFT code, 5 runs (251 atoms): 13 to 20 s each on one H100.", "TASK single point with a search for lower states in our DFT code (250 atoms): 159 s on 16 vCPUs (AMD EPYC)."]}